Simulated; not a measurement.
{"formula": "MnTe", "space_group": "P6_3/mmc", "property": "magnetic ordering temperature, exchange couplings and magnons", "method": {"name": "r²SCAN linear response, with a classical Monte Carlo", "program": "The DFT code and UppASD 6.0.2"}, "notes": ["The spins are turned slightly, with all the electrons free to relax, and the energy is mapped on E = −Σ J e·e over pairs of unit vectors, so a positive J favours parallel spins.", "The magnons are from linear spin-wave theory without anisotropy.", "The Curie–Weiss temperature is much rougher than an ordering temperature, and can have the wrong sign where couplings compete.", "A coupling's neighbours are the number of such pairs that an atom of its first site has, on average.", "With the same couplings, quantum spins S would have mean-field and Curie–Weiss temperatures (S + 1)/S times as large as these classical ones.", "The values leave out spin–orbit coupling.", "The remaining notes are on the crystal's structure and ground state.", "Without a U, the gap in r²SCAN+rVV10 of a compound with moments on an open d shell can be several times too narrow.", "With spin–orbit coupling a gap in r²SCAN+rVV10 is usually too narrow, so it needn't be nearer the real one than the gap without.", "r²SCAN+rVV10 can choose the wrong magnetic order, or give one to a crystal that really has none."], "values": {"neel_temperature_K": 376, "mean_field_temperature_K": 508, "curie_weiss_temperature_K": -584, "model_keeps_the_order": true, "magnon_bandwidth_meV": 57, "fastest_magnon_speed_km_per_s": 26, "slowest_magnon_speed_km_per_s": 17, "mean_spins_with_what_they_induce_μB": {"Mn": 4.74}, "chief_couplings": [{"pair": "Mn–Mn", "distance_Å": 3.29, "neighbours": 2, "spins": "opposed", "J_meV": -34.8}, {"pair": "Mn–Mn", "distance_Å": 4.11, "neighbours": 6, "spins": "parallel", "J_meV": 0.33}, {"pair": "Mn–Mn", "distance_Å": 5.26, "neighbours": 12, "spins": "opposed", "J_meV": -5.4}, {"pair": "Mn–Mn", "distance_Å": 7.76, "neighbours": 12, "spins": "parallel", "J_meV": -0.42}, {"pair": "Mn–Mn", "distance_Å": 8.85, "neighbours": 12, "spins": "opposed", "J_meV": -0.41}, {"pair": "Mn–Mn", "distance_Å": 9.69, "neighbours": 6, "spins": "parallel", "J_meV": -1.1}, {"pair": "Mn–Mn", "distance_Å": 9.69, "neighbours": 6, "spins": "parallel", "J_meV": 0.0}]}, "measured": ["The measured magnetic order is antiferromagnetic, with ferromagnetic planes stacked antiferromagnetically along c (quoted by Kriegner et al., Nature Communications, 2016).", "The measured Néel temperature is 306.8 K, by neutron diffraction, on a single crystal (Pan et al., arXiv:2610.13444, 2026).", "The measured Weiss temperature is −585 K, from the magnetic susceptibility (quoted by Alaei et al., arXiv:2411.11985, 2024).", "A real order can be non-collinear, or repeat over a longer distance than any of the few arrangements that are calculated.", "A measured Weiss temperature is the intercept of a fit, and depends on the range that is fitted and on the crystal field as well as on the exchange.", "Measured: Curie-Weiss temperature -690 K (hexagonal, polycrystal, magnetic susceptibility).", "Measured: Néel temperature 307 K (thermopower in magnetic field).", "Measured: Néel temperature 310 K (susceptibility maximum)."], "structure": {"cell": {"a": 4.109, "c": 6.577}, "sites": [["Mn", "2a", 0, 0, 0], ["Te", "2c", "1/3", "2/3", 0.25]], "relaxed_in": "r²SCAN+rVV10", "starting_structure": "a measured one from the Crystallography Open Database"}, "ground_state": {"method": "r²SCAN+rVV10", "program": "dft", "energy_above_hull_meV_per_atom": null, "magnetic_order": "antiferromagnetic"}, "notes_on_the_results": {"notes": ["In this calculation it is an insulator.", "All of one atom's couplings add up to: Mn +131 meV. In such a sum each counts as positive where it favours this order. The model fades them out between 7 and 14 Å, and each sum is of the faded ones, though the chief couplings are given whole. In the model, parallel spins lie 141 meV per spin above this order, with the structure held.", "In the model this order is stable against every small turn, so no spiral, canting or other order lies lower.", "The response is on a k-mesh of 320 points, with a smearing of 0.05 eV.", "For Cr, Mn, Fe and Ni, r²SCAN's couplings are usually too strong (judging by Alaei et al., arXiv:2504.15764). Classical spins order too low, which partly hides that in the temperature."]}, "run_times": {"this_property": ["r²SCAN single point (4 atoms, 196 k-points, spin-polarised, light settings): 6 s on 4 vCPUs (Intel Xeon).", "r²SCAN single point with exchange couplings (4 atoms, 320 k-points, spin-polarised): 3.6 min on 4 vCPUs (Intel Xeon).", "UppASD, classical Heisenberg Monte Carlo temperature scan with the model's ground state and spin waves (2 spins and 236 couplings per cell, supercells of some thousands of spins): 2.4 min on 2 vCPUs (AMD EPYC).", "Together these used 19 vCPU-minutes."]}}